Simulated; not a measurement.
{"film": "amorphous In–Ga–Zn oxide (In:Ga:Zn = 4:1:1)", "defect": "one added O", "method": "Plane-wave PAW DFT in our DFT code, at the one k-point (¼, ¼, ¼) and at the film's own fixed lattice. r²SCAN found the structures, with the middle of a smooth cutoff at 330 eV in the searches and then at 540 eV. HSE06, DD-PBE0 and HISS are single points at those structures, at 510 eV. DD-PBE0 has 1/ε∞ = 0.257 of exact exchange, by the film's calculated ε∞, and HISS is a double range-separated hybrid. An even number of electrons was relaxed without spin, and then tested for a lower magnetic state in r²SCAN, but in the hybrids only at a peroxide's saddles with a narrow gap. \"HSE06, relaxed\" is no single point, but has each structure converged again in HSE06. At each charge DFT relaxed starting structures about the site. Where a first round of those gave a form of the wanted sort, with an even number of electrons, a learned potential proposed more. The lowest form of that sort was taken, which needn't be the lowest in the cell. Where hops were searched, it then settled, step by step, into any lower minimum that it reaches with its charge kept, either over less than 0.2 eV or, if that minimum is no hop away, by a way no higher than its lowest hop. The film wasn't annealed about it. At −2 the added O is an oxide ion like the rest, and is taken to be the one that is left over when all O are matched to the perfect film's sites by the least movement. At 0 two O are bonded, as a peroxide. The first starts lay within about 3.5 Å of the chosen O, and were followed wherever they relaxed to. The charge −1, which has one hole within 4.2 Å of the added O, was searched from their forms. A single hole counts as trapped if two atoms have at least 0.45 of its spin in r²SCAN, by Hirshfeld's moments. r²SCAN tends to spread a hole, and to distort the film too little about it. It may find none where a hybrid would, and the hybrids' single points may bind one too weakly. That, or a missed form, would make the correlation energy U too low. So a hole was also relaxed in HSE06 directly, with the metals pushed back from one O near the defect, and the spin set there. It began from r²SCAN's lowest minimum, or from the form with no hole, and r²SCAN's starts may include its result. In \"HSE06, relaxed\", levels and comparisons between sites take the lower of the two forms, unless that hole went over 4.2 Å away. Where it's over 0.1 eV the lower, those comparisons leave out the other methods' values that involve this charge, as a film's means always do. They leave out those values in every method where HSE06's hole didn't stay at the defect, and r²SCAN's lies over 0.2 eV above one that spread or went elsewhere. A formation energy has the Fermi level at the same method's conduction edge, counts O from ½O₂ at rest, and has Kumagai and Oba's correction for a charge's images. A level (q/q′) is the Fermi level at which those charges' lowest forms tie. Unless they say otherwise, levels are counted from the same method's conduction edge in the perfect cell, with its atoms at rest, so a positive one is in the band. The valence edge is that cell's highest filled level, and a level under it means that the holes would rather be in the band. Two charges' forms may lie at different places, and what is calculated from both then includes the energy of that move. A site that has no such form, as one that traps nothing, has no value. Two sites that lead to one form count once. Each quantity is over the sites that have it in all the methods shown, if there are at least four, and a method that lacks over a fifth of its sites isn't shown. Any groups are by the metals about the defect's anion, or for a level or a filling about the O that was taken out.", "film's_making": "The film is modelled by 7 cubic, periodic and stoichiometric cells of 174 atoms, with no surface and no hydrogen of their own. A learned potential cooled each from a melt, at 10 K/ps from 1,900 to 700 K, at no pressure. 1 more of this film's cells was dropped for beginning to crystallise. r²SCAN relaxed the cells to zero pressure, though a cube keeps a shear stress of about 1 GPa, and aged them: it put a vacancy (neutral, and +2) or a proton at each O, or a hydride beside each metal atom, relaxed, undid that and relaxed again, and kept any form that was over 0.04 eV lower with no O–O or metal–metal bond. A wider search can still find lower ones. A sputtered or ALD film isn't made so, and its structure may differ.", "known_errors": {"levels": "At 30 sites of ten such defects in three compositions, r²SCAN's search was repeated with up to twice the starts and other random shakes. Of their 55 forms, 51 kept their energy within 0.05 eV. The other four differed by 0.3 to 0.5 eV (20 to 35% of r²SCAN's mean gap), two each way, so a search can miss a lower form. In cells four times as large, relaxed again in r²SCAN at the lower cutoff and with no new search, 55 formation energies moved by 0.13 eV, and 39 levels by 0.12 (root mean squares; both about 9% of that gap). Those of charged added O, of two holes and of two trapped electrons moved by up to 0.5. At the same structures, 16 r²SCAN levels differed in VASP by 0.04 eV, and 47 formation energies by 0.08 (root mean squares; 3 and 6% of that gap). From each method's conduction edge, 27 two-electron levels of added O, and of N, F or Cl in an O's place, lay on average 0.60 eV higher in r²SCAN than in the RPA with G₀W₀'s edge, and 0.42 higher in HSE06 (20 and 14% of G₀W₀'s gap). DD-PBE0's and HISS's differed from the RPA's by 2 and 4% of it (root mean squares)."}, "lab_check": {"levels": "No energy or level of this defect in an amorphous film was compared with a measurement, so those and their trends with composition are unchecked. We found no sound measured energy of a peroxide of In, Ga or Zn. In crystals, the enthalpies of making Li₂O₂, SrO₂ and BaO₂ from their metals' oxides and O₂ were compared with measured ones, at 298 K and with r²SCAN's harmonic modes. HSE06's were too high by 0.29 eV for each added O (a root mean square; 49% of their size), which misses our bar of 0.2 eV, DD-PBE0's by 49%, HISS's by 41% and r²SCAN's by 27%. HSE06's changes between metals were off by 17% of the measured changes, within our bar of 50%. HSE06's gap of amorphous InGaZnO₄ is 21% under measured ones, and DD-PBE0's and HISS's are 8 to 9% over."}, "density_g/cm³": 6.37, "sites": "14 in 7 cells, each an O that was chosen at random, apart from its cell's others", "of_which_are_in_a_lower_form_of_their_cell,_to_which_the_defect_led,_and_needn't_be_typical": 3, "of_which_had_their_hops_searched,_and_so_could_settle_lower": 14, "mean_gap_eV": {"r²SCAN": 1.19, "HSE06": 2.23, "DD-PBE0": 2.98, "HISS": 3.12, "HSE06, relaxed": 2.3}, "sites_with_a_form_from_r²SCAN's_search,_by_charge": {"0": 14, "−1": 14, "−2": 14}, "sites_with_both_even_charges,_by_the_stablest_at_the_conduction_edge": {"r²SCAN": {"−2": 14}, "HSE06": {"−2": 14}, "DD-PBE0": {"−2": 14}, "HISS": {"−2": 14}, "HSE06, relaxed": {"−2": 12}}, "the level (0/−2) from the conduction edge, in eV": {"sites": 12, "mean": {"r²SCAN": -0.6, "HSE06": -0.75, "DD-PBE0": -1.09, "HISS": -1.22, "HSE06, relaxed": -0.79}, "standard_deviation": {"r²SCAN": 0.19, "HSE06": 0.19, "DD-PBE0": 0.2, "HISS": 0.21, "HSE06, relaxed": 0.21}, "least": {"r²SCAN": -0.95, "HSE06": -1.1, "DD-PBE0": -1.43, "HISS": -1.58, "HSE06, relaxed": -1.19}, "most": {"r²SCAN": -0.29, "HSE06": -0.41, "DD-PBE0": -0.74, "HISS": -0.84, "HSE06, relaxed": -0.45}}, "the level (0/−1) from the conduction edge, in eV": {"sites": 12, "mean": {"HSE06, relaxed": -0.39}, "standard_deviation": {"HSE06, relaxed": 0.3}, "least": {"HSE06, relaxed": -0.88}, "most": {"HSE06, relaxed": 0.09}}, "the level (−1/−2) from the conduction edge, in eV": {"sites": 14, "mean": {"HSE06, relaxed": -1.17}, "standard_deviation": {"HSE06, relaxed": 0.18}, "least": {"HSE06, relaxed": -1.51}, "most": {"HSE06, relaxed": -0.99}}, "the level (0/−2) over the valence edge, in eV": {"sites": 12, "mean": {"r²SCAN": 0.59, "HSE06": 1.48, "DD-PBE0": 1.9, "HISS": 1.9, "HSE06, relaxed": 1.51}, "standard_deviation": {"r²SCAN": 0.2, "HSE06": 0.19, "DD-PBE0": 0.19, "HISS": 0.23, "HSE06, relaxed": 0.2}, "least": {"r²SCAN": 0.2, "HSE06": 1.12, "DD-PBE0": 1.54, "HISS": 1.53, "HSE06, relaxed": 1.11}, "most": {"r²SCAN": 0.98, "HSE06": 1.88, "DD-PBE0": 2.3, "HISS": 2.37, "HSE06, relaxed": 1.9}}, "the level (0/−1) over the valence edge, in eV": {"sites": 12, "mean": {"HSE06, relaxed": 1.91}, "standard_deviation": {"HSE06, relaxed": 0.3}, "least": {"HSE06, relaxed": 1.42}, "most": {"HSE06, relaxed": 2.43}}, "the level (−1/−2) over the valence edge, in eV": {"sites": 14, "mean": {"HSE06, relaxed": 1.13}, "standard_deviation": {"HSE06, relaxed": 0.17}, "least": {"HSE06, relaxed": 0.8}, "most": {"HSE06, relaxed": 1.44}}, "the correlation energy U, which is the second electron's level less the first's, in eV": {"sites": 12, "mean": {"HSE06, relaxed": -0.81}, "standard_deviation": {"HSE06, relaxed": 0.27}, "least": {"HSE06, relaxed": -1.07}, "most": {"HSE06, relaxed": -0.21}}, "the formation energy at charge 0, in eV": {"sites": 12, "mean": {"r²SCAN": 0.55, "HSE06": 0.73, "DD-PBE0": 0.72, "HISS": 0.63, "HSE06, relaxed": 0.73}, "standard_deviation": {"r²SCAN": 0.22, "HSE06": 0.24, "DD-PBE0": 0.24, "HISS": 0.28, "HSE06, relaxed": 0.26}, "least": {"r²SCAN": 0.1, "HSE06": 0.21, "DD-PBE0": 0.2, "HISS": 0.03, "HSE06, relaxed": 0.2}, "most": {"r²SCAN": 0.87, "HSE06": 1.06, "DD-PBE0": 1.05, "HISS": 1.04, "HSE06, relaxed": 1.12}}, "the formation energy at charge −1, in eV": {"sites": 13, "mean": {"HSE06, relaxed": 0.36}, "standard_deviation": {"HSE06, relaxed": 0.23}, "least": {"HSE06, relaxed": 0.04}, "most": {"HSE06, relaxed": 0.76}}, "the formation energy at charge −2, in eV": {"sites": 13, "mean": {"r²SCAN": -0.63, "HSE06": -0.76, "DD-PBE0": -1.44, "HISS": -1.83, "HSE06, relaxed": -0.84}, "standard_deviation": {"r²SCAN": 0.32, "HSE06": 0.31, "DD-PBE0": 0.31, "HISS": 0.33, "HSE06, relaxed": 0.32}, "least": {"r²SCAN": -1.22, "HSE06": -1.26, "DD-PBE0": -1.94, "HISS": -2.29, "HSE06, relaxed": -1.39}, "most": {"r²SCAN": -0.01, "HSE06": -0.21, "DD-PBE0": -0.88, "HISS": -1.35, "HSE06, relaxed": -0.28}}}